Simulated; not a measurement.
{"formula": "Na3VO2S2", "space_group": "Pbca", "property": "effective masses", "method": {"name": "r²SCAN without spin–orbit coupling or phonons, as the bare bands' conductivity masses, averaged over each edge's carriers at 300 K", "program": "The DFT code and BoltzTraP2 26.3.1"}, "notes": ["A carrier's mass is the harmonic mean over directions.", "The distance to the next band is the least at one k-point, among the states within 0.1 eV of the edge.", "A density-of-states mass gives the effective density of states at 300 K, and can lie under the conductivity mass where a band isn't parabolic.", "Coordinates of k are in the reciprocal axes of the conventional cell.", "The remaining notes are on the crystal's structure and ground state.", "In a chromate or an alkali metal's vanadate, the gap in r²SCAN can be too wide, as four were by 15 to 23% in our tests."], "caution": "Some of these results are doubtful; see the notes after them.", "structure": {"cell": {"a": 5.91, "b": 17.563, "c": 11.61}, "sites": [["Na", "8c", 0.1391, 0.0485, 0.1713], ["Na", "8c", 0.2117, 0.7383, 0.1221], ["Na", "8c", 0.2391, 0.5995, 0.8721], ["V", "8c", 0.1645, 0.1117, 0.4415], ["O", "8c", 0.118, 0.6153, 0.0628], ["O", "8c", 0.2422, 0.5385, 0.3619], ["S", "8c", 0.205, 0.7186, 0.3714], ["S", "8c", 0.2309, 0.6018, 0.6236]], "relaxed_in": "r²SCAN", "starting_structure": "a measured one from the Crystallography Open Database"}, "values": {"electron_mass_mₑ": 19, "electron_masses_by_direction_mₑ": {"along b": 13, "along c": 22, "along a": 24}, "electron_density_of_states_mass_mₑ": 14, "effective_density_of_conduction_states_at_300_K_per_cm3": 1.3e+21, "conduction_bottom_at": "near k = (0.11, 0, 0)", "distance_to_the_next_conduction_band_eV": 0.0, "hole_mass_mₑ": 14, "hole_masses_by_direction_mₑ": {"along c": 12, "along b": 13, "along a": 15}, "hole_density_of_states_mass_mₑ": 13, "effective_density_of_valence_states_at_300_K_per_cm3": 1.2e+21, "valence_top_at": "zone-boundary point k = (0.5, 0, 0)", "distance_to_the_next_valence_band_eV": 0.0}, "ground_state": {"method": "r²SCAN", "program": "dft", "energy_above_hull_meV_per_atom": 0, "magnetic_order": "none"}, "notes_on_the_results": {"notes": ["Two bands meet at the valence top, to within 5 meV.", "HSE06 puts the conduction bottom at Γ, so the electrons' masses may differ from these."], "on_the_method": {"known_error": "We have no test on bands as narrow as its electrons' and holes', whose masses depend strongly on the functional, and whose real carriers often hop as small polarons."}}, "run_times": {"this_property": ["r²SCAN single point with band energies, 6 runs (64 atoms, 8 k-points): from 12 s (bands at 2 k-points) to 11 min (bands at 320 k-points) on 16 vCPUs, summing to 19 min.", "BoltzTraP2, band interpolation and Boltzmann transport (64 atoms, 32 bands, 206 irreducible k-points): 4 s on 4 vCPUs (AMD EPYC).", "Together these used 5.1 vCPU-hours."]}}